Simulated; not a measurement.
{"series": "Pairs of S on a site of As with a defect on a site of Ga in zinc-blende GaAs, at the charge -1", "what_changes": "the partner", "about": "These values are gathered from the members' own records, and the series may have further members that aren't given here. A pair of members is compared in the methods that have both. The methods disagree on it if two put it in opposite orders, each by more than any stated margin, and it's otherwise too close to tell if one is within that margin. Signs are counted likewise. A percentage is null where the mean size is within the margin. Agreement between methods doesn't show that they're right.", "quantities": [{"quantity": "the relaxation volume with the Fermi level tied to the valence band's edge, in Å³", "methods_and_checks": ["Plane-wave PAW DFT, from supercells' stresses, with each method on its own lattice. Against measurements, and as a share of their mean size, HSE06 missed the volumes of 12 dopants in Si, Ge, GaAs and diamond by 20% on average, the pressure shifts of 16 levels in Si, Ge, GaAs and InP by 19%, and the traceless dipoles of 6 defects in Si and diamond by 26%, with every clear sign right. Most of those levels' shifts are largely the band's own. No other host was checked, and so no oxide or nitride."], "members": [{"member": "Cu on a site of Ga", "HSE06": -9.7, "DD-r²SCAN": -10.1, "r²SCAN": -10.6}, {"member": "a vacancy of Ga", "HSE06": -15.3, "DD-r²SCAN": -15.2, "r²SCAN": -16.5}], "agreement": {"margin": 0.7, "all methods": {"on_each_member's_sign": {"agree": 2, "disagree": 0}, "on_each_pair's_order": {"agree": 1, "disagree": 0}}, "DD-r²SCAN against HSE06": {"on_each_member's_sign": {"agree": 2, "disagree": 0}, "on_each_pair's_order": {"agree": 1, "disagree": 0}, "mean_difference": -0.15, "mean_absolute_difference_as_percent_of_the_mean_size": 2.0, "mean_absolute_difference_in_changes_between_members_as_percent_of_their_mean_size": 8.9}, "r²SCAN against HSE06": {"on_each_member's_sign": {"agree": 2, "disagree": 0}, "on_each_pair's_order": {"agree": 1, "disagree": 0}, "mean_difference": -1.05, "mean_absolute_difference_as_percent_of_the_mean_size": 8.4, "mean_absolute_difference_in_changes_between_members_as_percent_of_their_mean_size": 5.4}}}]}